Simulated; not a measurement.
{"property": "hyperfine couplings of a paramagnetic defect, as ESR and ENDOR would see them", "host": "SiGe, ordered as zinc blende (the real alloy is random)", "formula": "SiGe", "defect": "P on a site of Si next to a vacancy of Si", "symbol": "P_Si–v_Si", "charge": 0, "spin_S": "1/2", "method": "Every coupling is calculated by DFT, and not measured, in the plane-wave PAW program VASP 6.6.1 (a patched build), with the tensors as in Szász, Hornos, Marsman and Gali (Phys. Rev. B 88, 075202). Each is under its method's name: the screened hybrid HSE06; DD-PBE0, an unscreened hybrid with a share of 1/ε∞ = 0.081 of exact exchange (with ε∞ from HSE06 in our DFT code); the meta-GGA r²SCAN; or the GGA PBEsol. With less exact exchange a trapped carrier tends to spread further. The cell has 216 sites, on r²SCAN's lattice from our DFT code, with the Γ point alone, a cutoff of 280 eV and the PAW files Ge_GW, P_GW and Si_GW. The starting structure and the spin came from an earlier search over sites, shapes and spins, in r²SCAN and HSE06 in our DFT code. HSE06 relaxed it at that spin, aiming at forces under 0.05 eV/Å. Each method was then made self-consistent at that one structure and spin, from HSE06's orbitals. To show the one k-point's error, which is probably smaller in the hybrids, PBEsol was also run on a 2×2×2 Monkhorst–Pack mesh. It leaves out the frozen core's polarisation at Ge, P and Si. No quadrupole coupling is given for Ge, as the field gradient there depends too much on the PAW file or on spin–orbit coupling. The calculation is scalar-relativistic, with no spin–orbit coupling, and so has no g shift and no orbital term. It has no vibrations either. Nuclear spins, moments and abundances are from EasySpin's table, after Stone (IAEA INDC(NDS)-0658 and 0650).", "lab_check": "For nuclei other than transition-metal guests' own, the method passed its check against 73 measured couplings of 45 centres: HSE06's median error in a coupling's size was 7%, with 65 within 30%. DD-PBE0's was 7%, r²SCAN's 10% and PBEsol's 19%. HSE06's median error in 16 measured quadrupole couplings' sizes was 8%, and 58 of 71 centres had the point group of their source's model. Signs weren't checked, and many of the measured values were read from abstracts or from others' tables. Another 8 measured centres have no finished calculation.", "known_error": "In tests in HSE06 on a few centres, the largest coupling of the atom with the most spin changed by up to 7% in a cell twice as large (5 centres, in SiC, AlN, Si₃N₄ and HfO₂), by up to 3% with a higher cutoff and finer grids (9 centres), and by under 1% when relaxed further (10). In the first two of those tests, weaker couplings changed by up to 11% and 6%. All of those were at the Γ point. For five more centres in smaller cells of InGaZnO₄, In₂O₃ and ZnO, three of them at a mean-value point, the higher cutoff and finer grids changed none by over 4%. In narrower gaps the spin reaches further, and the errors are larger: for Se⁺ in Si, in PBEsol, 512 sites on a mesh changed the nearest Si's coupling by about 20%, and a weaker one by over a factor of two. Each PAW file was tested on a few small radicals or free ions, against all-electron X2C in PySCF in the same functional, with the coupling's operator by our own code. Each isotope below has VASP's error in a for the worst test with s-like spin, and for the worst with pure p or d spin, whose a comes from polarisation alone, where there was such a test. Those errors are percentages of the all-electron HSE06 value, and a positive one lies on the side away from zero. With p or d spin, much of r²SCAN's and PBEsol's difference from HSE06 in a is this error in the core's treatment, so b and the atoms' spins compare the functionals more fairly. The field gradients weren't tested in that way. Quadrupole couplings of B, Zn, Ga, Ge and In may be somewhat off. Searching 61 defects again, with three times the random moves, found a lower state at 7 of their 183 stable charges (4%).", "definitions": "Couplings are for H = S·A·I, with the state's whole spin S, and include the sign of the isotope's magnetic moment. The isotropic part a is the contact term. The axial part b is half of the dipolar principal value of largest size, so an axial tensor has a + 2b along its axis and a − b across it. At g = 2, 28.0 MHz splits a line by 1 mT. Vzz is the electric field gradient's principal value of largest size, and η is |Vxx − Vyy|/|Vzz|. In the methods other than HSE06, b and Vzz are from the principal values whose axes lie nearest to HSE06's. An atom's spin is the net spin, in electrons, of all the space that is nearer to it than to any other atom, so a vacancy's is shared among its neighbours. The parts by angular momentum are those within its PAW sphere, which misses much of a diffuse orbital and can take in some of a neighbour's. Places are in Å from the defect's middle. They and the axes are in the Cartesian frame of the primitive cell below. A small v is a vacancy.", "notes": ["Another state, with S = 3/2, was relaxed too, and in HSE06 lies 0.05 eV above this one, which is too close to tell which is the ground state.", "In PBEsol on the mesh a level is partly filled, or a filled one lies above an empty one, so there the state isn't a gapped ground state at this spin."], "structure_in_HSE06": {"in_words": "One P lies on a 4-fold site of Si, with 4 Ge at 2.38 to 2.44 Å. A 4-fold site of Si is empty, 3.96 Å from the P.", "atoms_as_element_x_y_z_spin": ["P 1.41 -1.39 0.03 0.00", "Ge -0.16 0.17 1.04 0.03", "Ge -2.77 0.28 -1.13 0.06", "Ge -2.80 2.57 1.08 -0.02", "Ge -0.08 2.73 -1.33 0.41", "Ge 2.79 -2.79 1.36 0.00", "Ge 0.00 -2.73 -1.38 0.00", "Ge 2.76 -0.02 -1.40 0.00"]}, "spin_on_all_atoms_by_element": {"HSE06": {"Ge": 0.68, "P": 0.0, "Si": 0.32}, "DD-PBE0": {"Ge": 0.64, "P": 0.0, "Si": 0.36}, "r²SCAN": {"Ge": 0.66, "P": 0.0, "Si": 0.34}, "PBEsol": {"Ge": 0.6, "P": 0.0, "Si": 0.4}, "PBEsol on the mesh": {"Ge": 0.62, "P": 0.01, "Si": 0.37}}, "isotopes": {"³¹P": {"I": "1/2", "γ/2π_MHz/T": 17.251, "natural_abundance_percent": 100.0, "tests_on_radicals": {"with s-like spin": {"all_electron_a_in_HSE06_MHz": 1159, "VASP's_error_percent": {"HSE06": 2, "r²SCAN": -4, "PBEsol": 3}}, "with pure p spin": {"all_electron_a_in_HSE06_MHz": 131, "VASP's_error_percent": {"HSE06": 14, "r²SCAN": -21, "PBEsol": 31}}, "VASP's_error_in_b_in_HSE06_percent": -1}}, "⁷³Ge": {"I": "9/2", "γ/2π_MHz/T": -1.49, "Q_barn": -0.19, "natural_abundance_percent": 7.73, "tests_on_radicals": {"with s-like spin": {"all_electron_a_in_HSE06_MHz": -209, "VASP's_error_percent": {"HSE06": 1, "r²SCAN": -2, "PBEsol": 1}}, "with pure p spin": {"all_electron_a_in_HSE06_MHz": -60.2, "VASP's_error_percent": {"HSE06": -3, "r²SCAN": -14, "PBEsol": 0}}, "VASP's_error_in_b_in_HSE06_percent": 1}}, "²⁹Si": {"I": "1/2", "γ/2π_MHz/T": -8.465, "natural_abundance_percent": 4.6832, "tests_on_radicals": {"with s-like spin": {"all_electron_a_in_HSE06_MHz": -416, "VASP's_error_percent": {"HSE06": 1, "r²SCAN": -5, "PBEsol": 2}}, "with pure p spin": {"all_electron_a_in_HSE06_MHz": -145, "VASP's_error_percent": {"HSE06": 3, "r²SCAN": -15, "PBEsol": 8}}, "VASP's_error_in_b_in_HSE06_percent": -1}}}, "about_the_shells": "No symmetry was imposed on the runs. The approximate point group has those of the crystal's operations that keep the nearby atoms within 0.07 Å (0.2 Å in a flexible network, if its bonds match), and the main spins and their couplings within 15%, in HSE06 or on a mesh if one was run. Spins and tensors are averaged over it, since the supercell and its k-point often have less symmetry than the defect. Where they split like nuclei by more than that, the group found is too low. A shell is the nuclei of one element that lie about as far from the defect's middle and whose principal values match within about 5% of the largest, by symmetry or by chance. Its values are their mean, and its place, neighbours and axis are those of one of them. Only the defect's own atoms, those with the most spin and the most strongly coupled are given, and none that lies nearly as close to the defect's image in the next cell. The values are for one frozen structure, whose spin can be gathered on fewer atoms than ESR finds. A real centre that hops or tunnels between like distortions shows their average, and one on another of the host's sites may differ.", "approximate_point_group": "C1", "shells": [{"nucleus": "³¹P", "count": 1, "role": "the defect's own", "place_Å": "1.41 -1.39 0.03", "from_the_nearest_atom_with_the_most_spin_Å": 4.58, "neighbours": "4 Ge at 2.38 to 2.44 Å", "spin_on_each_atom": {"HSE06": 0.002, "DD-PBE0": 0.003, "r²SCAN": 0.003, "PBEsol": 0.004, "PBEsol on the mesh": 0.007}, "spin_in_its_sphere_in_HSE06": {"p": -0.001}, "isotropic_a_MHz": {"HSE06": 4.97, "DD-PBE0": 7.9, "r²SCAN": 8.28, "PBEsol": 7.79, "PBEsol on the mesh": 12.2}, "axial_b_MHz": {"HSE06": 0.88, "DD-PBE0": 1.08, "r²SCAN": 1.11, "PBEsol": 1.37, "PBEsol on the mesh": -0.74}, "principal_values_in_HSE06_MHz": [6.73, 4.83, 3.35]}, {"nucleus": "⁷³Ge", "count": 1, "role": "the one with the most spin in HSE06", "place_Å": "-0.08 2.73 -1.33", "neighbours": "3 Si at 2.40 to 2.41 Å", "spin_on_each_atom": {"HSE06": 0.413, "DD-PBE0": 0.343, "r²SCAN": 0.38, "PBEsol": 0.271, "PBEsol on the mesh": 0.278}, "spin_in_its_sphere_in_HSE06": {"s": 0.054, "p": 0.187, "d": -0.001}, "isotropic_a_MHz": {"HSE06": -185, "DD-PBE0": -158, "r²SCAN": -167, "PBEsol": -136, "PBEsol on the mesh": -127}, "axial_b_MHz": {"HSE06": -19.4, "DD-PBE0": -16.1, "r²SCAN": -18.3, "PBEsol": -12.5, "PBEsol on the mesh": -12.8}, "principal_values_in_HSE06_MHz": [-224, -166, -165], "axis_of_b_in_HSE06": "0.58 0.59 -0.57"}, {"nucleus": "⁷³Ge", "count": 1, "caution": "Some of these results are doubtful; see the notes after them.", "place_Å": "-0.16 0.17 1.04", "from_the_nearest_atom_with_the_most_spin_Å": 3.48, "neighbours": "1 P at 2.44 Å and 2 Si at 2.48 to 2.49 Å", "spin_on_each_atom": {"HSE06": 0.035, "DD-PBE0": 0.032, "r²SCAN": 0.031, "PBEsol": 0.027, "PBEsol on the mesh": 0.043}, "spin_in_its_sphere_in_HSE06": {"s": 0.014, "p": 0.008, "d": 0.002}, "isotropic_a_MHz": {"HSE06": -52.5, "DD-PBE0": -43.2, "r²SCAN": -52.8, "PBEsol": -32.7, "PBEsol on the mesh": -49.7}, "axial_b_MHz": {"HSE06": -1.0, "DD-PBE0": -0.78, "r²SCAN": -0.85, "PBEsol": -0.63, "PBEsol on the mesh": -1.22}, "principal_values_in_HSE06_MHz": [-54.5, -52.0, -51.1], "axis_of_b_in_HSE06": "0.56 -0.40 0.72", "notes_on_the_results": {"caution": ["Between the one k-point and the mesh, PBEsol differs by over a third in this shell's largest hyperfine coupling, so every method is rough there."]}}, {"nucleus": "²⁹Si", "count": 1, "place_Å": "-1.32 -1.31 2.66", "from_the_nearest_atom_with_the_most_spin_Å": 5.81, "neighbours": "4 Ge at 2.40 to 2.49 Å", "spin_on_each_atom": {"HSE06": 0.04, "DD-PBE0": 0.038, "r²SCAN": 0.042, "PBEsol": 0.034, "PBEsol on the mesh": 0.038}, "spin_in_its_sphere_in_HSE06": {"s": 0.004, "p": 0.015}, "isotropic_a_MHz": {"HSE06": -31.2, "DD-PBE0": -25.8, "r²SCAN": -34.7, "PBEsol": -20.2, "PBEsol on the mesh": -34.7}, "axial_b_MHz": {"HSE06": -4.98, "DD-PBE0": -4.91, "r²SCAN": -5.13, "PBEsol": -4.45, "PBEsol on the mesh": -4.23}, "principal_values_in_HSE06_MHz": [-41.2, -26.5, -26.1], "axis_of_b_in_HSE06": "0.54 0.60 -0.60"}, {"nucleus": "⁷³Ge", "count": 1, "place_Å": "-2.77 0.28 -1.13", "from_the_nearest_atom_with_the_most_spin_Å": 3.64, "neighbours": "3 Si at 2.42 to 2.50 Å", "spin_on_each_atom": {"HSE06": 0.062, "DD-PBE0": 0.049, "r²SCAN": 0.055, "PBEsol": 0.044, "PBEsol on the mesh": 0.042}, "spin_in_its_sphere_in_HSE06": {"s": 0.01, "p": 0.025, "d": 0.001}, "isotropic_a_MHz": {"HSE06": -34.5, "DD-PBE0": -29.1, "r²SCAN": -32.9, "PBEsol": -28.8, "PBEsol on the mesh": -28.6}, "axial_b_MHz": {"HSE06": -2.72, "DD-PBE0": -2.13, "r²SCAN": -2.51, "PBEsol": -1.86, "PBEsol on the mesh": -1.51}, "principal_values_in_HSE06_MHz": [-40.0, -32.2, -31.4], "axis_of_b_in_HSE06": "0.62 0.63 0.47"}, {"nucleus": "²⁹Si", "count": 1, "place_Å": "-1.40 4.15 -2.77", "from_the_nearest_atom_with_the_most_spin_Å": 2.41, "neighbours": "4 Ge at 2.40 to 2.41 Å", "spin_on_each_atom": {"HSE06": 0.049, "DD-PBE0": 0.047, "r²SCAN": 0.045, "PBEsol": 0.041, "PBEsol on the mesh": 0.044}, "spin_in_its_sphere_in_HSE06": {"s": 0.002, "p": 0.012, "d": 0.003}, "isotropic_a_MHz": {"HSE06": -16.9, "DD-PBE0": -15.3, "r²SCAN": -19.0, "PBEsol": -13.3, "PBEsol on the mesh": -19.0}, "axial_b_MHz": {"HSE06": -4.82, "DD-PBE0": -4.36, "r²SCAN": -4.47, "PBEsol": -3.62, "PBEsol on the mesh": -3.95}, "principal_values_in_HSE06_MHz": [-26.5, -13.1, -11.0], "axis_of_b_in_HSE06": "-0.46 0.63 -0.62"}, {"nucleus": "²⁹Si", "count": 1, "place_Å": "-4.17 -1.33 0.01", "from_the_nearest_atom_with_the_most_spin_Å": 5.91, "neighbours": "4 Ge at 2.39 to 2.42 Å", "spin_on_each_atom": {"HSE06": 0.03, "DD-PBE0": 0.029, "r²SCAN": 0.031, "PBEsol": 0.028, "PBEsol on the mesh": 0.025}, "spin_in_its_sphere_in_HSE06": {"s": 0.002, "p": 0.012, "d": 0.001}, "isotropic_a_MHz": {"HSE06": -15.9, "DD-PBE0": -13.9, "r²SCAN": -18.9, "PBEsol": -13.1, "PBEsol on the mesh": -17.7}, "axial_b_MHz": {"HSE06": -4.12, "DD-PBE0": -4.1, "r²SCAN": -4.16, "PBEsol": -3.97, "PBEsol on the mesh": -3.0}, "principal_values_in_HSE06_MHz": [-24.1, -12.0, -11.6], "axis_of_b_in_HSE06": "0.60 0.66 -0.46"}, {"nucleus": "²⁹Si", "count": 1, "place_Å": "1.37 4.15 -0.03", "from_the_nearest_atom_with_the_most_spin_Å": 2.4, "neighbours": "4 Ge at 2.40 to 2.41 Å", "spin_on_each_atom": {"HSE06": 0.045, "DD-PBE0": 0.044, "r²SCAN": 0.041, "PBEsol": 0.042, "PBEsol on the mesh": 0.038}, "spin_in_its_sphere_in_HSE06": {"s": 0.001, "p": 0.01, "d": 0.003}, "isotropic_a_MHz": {"HSE06": -8.8, "DD-PBE0": -9.48, "r²SCAN": -12.1, "PBEsol": -9.75, "PBEsol on the mesh": -12.5}, "axial_b_MHz": {"HSE06": -4.49, "DD-PBE0": -4.35, "r²SCAN": -4.33, "PBEsol": -3.97, "PBEsol on the mesh": -3.31}, "principal_values_in_HSE06_MHz": [-17.8, -5.4, -3.22], "axis_of_b_in_HSE06": "0.62 0.65 0.43"}], "agreement_between_methods": {"about": "Each is against HSE06. The overlap is 1 − Σ|s − s′|/Σ(|s| + |s′|) over all atoms, and is 1 where their spins are the same. The counts and the mean are over the shells above that have a principal value of 5 MHz or more in HSE06, and the mean is of the changes' sizes, in the principal value whose axis lies nearest to that of HSE06's largest.", "DD-PBE0": {"overlap_of_the_atoms'_spins": 0.9, "shells_with_the_same_sign_of_a": "8 of 8", "same_strongest_shell": true, "mean_change_in_the_largest_principal_value_percent": 17}, "r²SCAN": {"overlap_of_the_atoms'_spins": 0.94, "shells_with_the_same_sign_of_a": "8 of 8", "same_strongest_shell": true, "mean_change_in_the_largest_principal_value_percent": 14}, "PBEsol": {"overlap_of_the_atoms'_spins": 0.8, "shells_with_the_same_sign_of_a": "8 of 8", "same_strongest_shell": true, "mean_change_in_the_largest_principal_value_percent": 26}}, "host_crystal": {"space_group": "F-43m", "primitive_cell_Å": ["2.7734 -2.7734 0.0000", "-2.7734 0.0000 -2.7734", "2.7734 2.7734 0.0000"], "supercell_matrix": [[3, 6, 3], [3, 0, 3], [3, 0, -3]], "nearest_image_Å": 16.6}, "run_times": ["a rough start in PBEsol or PBEsol+U, an HSE06 relaxation, and the couplings in HSE06 and then in the three other methods, and in PBEsol on a mesh, in VASP (215 atoms): 4,384 s on 32 vCPUs (Intel Xeon).", "a rough start in PBEsol or PBEsol+U and an HSE06 relaxation of the other state, in VASP (215 atoms): 1,528 s on 32 vCPUs (AMD EPYC)."]}